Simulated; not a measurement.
{"formula": "CsCeZnS3", "space_group": "Cmcm", "property": "electric field gradients and quadrupole couplings", "method": {"name": "r²SCAN+rVV10", "program": "dft", "known_error": "In our tests on 74 crystals, none a known magnet or with a U, 83 quadrupole couplings lay typically 10% from the measured ones, but small ones can be far off, and in four salts with nearly degenerate d orbitals Fe's Mössbauer splittings were mostly 1.6 to 3 times too large."}, "notes": ["The gradients are for atoms at rest. Vzz is the tensor's principal value of largest size. A coupling is the size of eQVzz/h, for the isotope's tabulated quadrupole moment Q (Stone, IAEA, INDC(NDS)-0833, 2021). A site's number counts its element's sites in the structure's order.", "Spin–orbit coupling is left out, which can move the gradients at and beside Ce. In our tests it moved some heavy elements' by next to nothing, and Bi's in Bi₂Se₃ by over half.", "The gradients are those of the magnetic state, whose order, uneven filling of the orbitals or slight distortion can give a site a gradient or an asymmetry that the structure's symmetry forbids. Where it makes a site's atoms differ, the largest is given. An NQR line leaves out the hyperfine field of that order, which would split it.", "The remaining notes are on the crystal's structure and ground state.", "r²SCAN leaves the 4f electron of trivalent Ce at the Fermi level, which can make an insulator a metal. A partly filled 4f shell has several states in r²SCAN, and a calculation can end in one that is up to 0.1 eV per atom above the lowest.", "r²SCAN+rVV10 can choose the wrong magnetic order, or give one to a crystal that really has none."], "caution": "The crystal's structure or ground state is in some doubt; see the notes after the results.", "values": {"sites": {"Cs": {"Vzz_1e21_V_per_m2": 4.56, "asymmetry": 0.77, "isotope": "133Cs", "quadrupole_coupling_size_MHz": 0.378, "highest_NQR_line_MHz": 0.076}, "Ce": {"Vzz_1e21_V_per_m2": null}, "Zn": {"Vzz_1e21_V_per_m2": -5.26, "asymmetry": 0.02, "Vzz_axis": "along c", "isotope": "67Zn", "quadrupole_coupling_size_MHz": 15.5, "highest_NQR_line_MHz": 4.66}, "S1": {"Vzz_1e21_V_per_m2": 7.08, "asymmetry": 0.63, "isotope": "33S", "quadrupole_coupling_size_MHz": 11.9, "highest_NQR_line_MHz": 6.33}, "S2": {"Vzz_1e21_V_per_m2": 7.89, "asymmetry": 0.11, "isotope": "33S", "quadrupole_coupling_size_MHz": 13.2, "highest_NQR_line_MHz": 6.64}}}, "structure": {"cell": {"a": 4.134, "b": 15.169, "c": 10.957}, "sites": [["Cs", "4c", 0, 0.2614, 0.25], ["Ce", "4a", 0, 0, 0], ["Zn", "4c", 0, 0.5411, 0.25], ["S", "4c", 0, 0.9503, 0.25], ["S", "8f", 0, 0.3813, 0.5694]], "relaxed_in": "r²SCAN+rVV10", "starting_structure": "a calculated one from the Alexandria database"}, "ground_state": {"method": "r²SCAN+rVV10", "program": "dft", "energy_above_hull_meV_per_atom": 0, "magnetic_order": "antiferromagnetic"}, "notes_on_the_results": {"notes": ["In 10²¹ V/m², Vzz comes out as +6.64 (asymmetry 0.33) at Ce. That isn't given as a value, since the f shell may be partly filled, and this calculation can't be relied on for which of its orbitals are filled.", "The remaining notes are on the crystal's structure and ground state.", "Beside the open 4f shell of trivalent Ce, the gap in r²SCAN+rVV10 usually opens at the 4f levels, and one of this size was typically a third of HSE06's in our tests."]}, "run_times": {"this_property": ["r²SCAN+rVV10 single point with electric field gradients (24 atoms, 72 k-points, spin-polarised): 75 s on 16 vCPUs (AMD EPYC)."]}}